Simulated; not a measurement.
{"formula": "ZrSe3", "space_group": "P2_1/m", "property": "relaxed structure and ground state", "method": {"name": "vdW-DF2", "program": "VASP 6.6.1", "in_general": "The crystal is relaxed with density functional theory in VASP, a plane-wave PAW code, using vdW-DF2, a nonlocal van der Waals functional, with spin. DFT starts from a learned potential's guess (PET-MAD or PET-OMat) where that lies near the starting structure, and from the starting structure too where the guess goes far. A few collinear magnetic orders are tried wherever a moment survives, and the relaxation keeps the starting symmetry unless such an order lowers it. All this is at 0 K, for perfectly ordered crystals, without zero-point energy, spin–orbit coupling or a Hubbard U. VASP gives the energies, forces and stresses, and our own optimiser moves the atoms and the cell, with the stress corrected for the finite cutoff."}, "values": {"volume_Å3_per_atom": 27.1, "density_g_per_cm3": 5.03, "formation_energy_eV_per_atom": -1.035, "band_gap_eV": 0.47, "least_direct_gap_eV": 0.73, "magnetic_order": "none"}, "structure": {"cell": {"a": 5.681, "b": 3.886, "c": 9.892, "beta": 96.97}, "sites": [["Zr", "2e", 0.2177, 0.25, 0.345], ["Se", "2e", 0.0351, 0.25, 0.8223], ["Se", "2e", 0.6087, 0.25, 0.828], ["Se", "2e", 0.7384, 0.25, 0.4482]], "relaxed_in": "vdW-DF2", "starting_structure": "a measured one from the Crystallography Open Database", "before_relaxation": {"space_group": "P2_1/m", "cell": {"a": 5.41, "b": 3.77, "c": 9.45, "beta": 97.5}, "sites": [["Zr", "2e", 0.215, 0.25, 0.343], ["Se", "2e", 0.045, 0.25, 0.825], ["Se", "2e", 0.612, 0.25, 0.831], ["Se", "2e", 0.736, 0.25, 0.447]]}}, "measured": ["Measured at an unlisted temperature: a = 5.410 Å, b = 3.770 Å, c = 9.450 Å and β = 97.50° (Naturwissenschaften 45, 416, 1958; COD 1538873). The relaxed volume is 13.4% larger. In the measured cell, the relaxed fractional coordinates put every atom within 0.06 Å of its measured place."], "notes_on_the_results": {"notes": ["Relaxed ZrSe₃: space group P2_1/m, 8 atoms in the primitive cell, 27.10 Å³ per atom, 5.03 g/cm³", "Neighbours: Zr has 8 Se at 2.81 to 3.02 Å. Se1 has 1 Se at 2.43 Å and 2 Zr at 2.83 Å. Se2 has 1 Se at 2.43 Å and 2 Zr at 2.84 Å. Se3 has 4 Zr (2 at 2.81, 1 at 3.01 and 1 at 3.02 Å). The shortest Zr–Zr distance is 3.89 Å.", "The strongest bonds, judged by their lengths, form layers, and the shortest contact between those is Se–Se at 4.08 Å.", "Formation energy: −1.035 eV per atom, from hcp Zr (space group P6_3/mmc) and trigonal Se (space group P3_121).", "Magnetism: no moments survive from a start with parallel spins.", "Band gap (vdW-DF2): 0.47 eV, indirect, from Γ to the zone-boundary point k = (0.5, 0, 0). The least direct gap is 0.73 eV, at the zone-boundary point k = (0.5, 0, 0). Here k is in the reciprocal axes of the conventional cell."]}, "run_times": {"this_calculation": ["VASP, vdW-DF2 single point, 2 runs (8 atoms): 32 s (24 k-points, spin-polarised, light settings) and 96 s (128 k-points) on 16 vCPUs (AMD EPYC).", "The learned potential PET-OMat, finite-difference Hessian to precondition DFT's relaxation, 2 runs (8 atoms): 12 to 14 s each on 4 vCPUs (AMD EPYC).", "VASP, vdW-DF2 relaxation, 2 runs (8 atoms): 2.4 min (96 k-points, 3 steps) and 3.8 min (48 k-points, 5 steps) on 16 vCPUs (AMD EPYC).", "VASP, vdW-DF2 single point with band energies (8 atoms, 96 k-points, bands at 229 k-points): 3.1 min on 16 vCPUs (AMD EPYC).", "Together these used 3.1 vCPU-hours."]}}